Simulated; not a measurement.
{"formula": "BaSr3", "space_group": "Pmmm", "property": "Bader charges", "method": {"name": "r²SCAN, with Bader's analysis of the density", "program": "our DFT code", "known_error": "In our tests on over 100 crystals, our DFT code's and VASP's mean charges of an element differed by 0.01 e in the median, and by about 0.3 e at most, in perchlorates, where our DFT code's match a calculation with all the electrons."}, "notes": ["Sites are numbered by element in the order of the structure's list, and are given only where an element's atoms differ by 0.05 e or more.", "A Bader charge is not an oxidation state: in a salt it's usually smaller, and in an alloy it also counts how the atoms share the space.", "Our own script averages the atoms' charges, and gives any maximum of the density on a bond between two like atoms of a non-metal or metalloid to those atoms.", "Electrons between the atoms, as in an electride, count as an atom's unless the density has a maximum there."], "structure": {"cell": {"a": 4.399, "b": 6.103, "c": 8.797}, "sites": [["Ba", "1a", 0, 0, 0], ["Sr", "1c", 0, 0, 0.5], ["Sr", "2t", 0.5, 0.5, 0.2566]], "relaxed_in": "r²SCAN", "starting_structure": "a calculated one from the Alexandria database"}, "values": {"mean_charges_e": {"Ba": 0.37, "Sr": -0.12}, "charges_of_unlike_sites_e": {"Sr1": 0.14, "Sr2": -0.25}, "mean_basin_volumes_Å3": {"Ba": 53.9, "Sr": 60.8}}, "ground_state": {"method": "r²SCAN", "program": "our DFT code", "energy_above_hull_meV_per_atom": 22, "magnetic_order": "none"}, "run_times": {"this_property": ["Our DFT code, r²SCAN single point with Bader charges (4 atoms, 924 k-points): 28 s on 4 vCPUs (Intel Xeon)."]}}